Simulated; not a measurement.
{"step": "AlH2I* → AlHI* + H*", "face": "Ni₂Al₃(10-11)", "about": "Part of a network of reactions for the thermal atomic layer deposition of Ni2Al3 on itself. The slab was cut from the crystal at rev-vdW-DF2's lattice (a = 4.023, c = 4.895 Å), and is 8.5 Å thick, with its lowest 56% of atoms held and Al outermost. In rev-vdW-DF2 it had the lowest surface energy of 27 endings of 9 low-index faces that aren't polar, each in its smallest cell, at chemical potentials midway between those of the film's equilibria with its two neighbouring solids. In rev-vdW-DF2's tests of this slab with Cl, CO and an adatom, a finer k-mesh than the energies' moved an energy of adsorption by up to 0.01 eV (0.9%), a wider cell (where the site was the same) by 0.01 eV (0.9%), and more held layers by 0.04 eV (2.9%), where the percentages are of those energies' mean size.", "method": "Plane-wave PAW DFT in our DFT code. rev-vdW-DF2 made the structures and vibrations, from starts that learned potentials proposed, and r²SCAN+rVV10, optB88-vdW and RPBE are single points on those structures. optB88-vdW is close kin to rev-vdW-DF2, so their agreement shows little, and RPBE has no dispersion, so it binds large fragments too weakly. A star marks what is adsorbed. Each fragment is alone in its cell on a clean face, where a film that grows is crowded and rough. Energies are electronic, with no zero-point energy unless they say so. The slab is Al60Ni30, with its lowest 50 atoms held, in a cell of 1.21 nm² by 25 Å, with a dipole correction. Its k-mesh is 2×2 shifted for structures and 3×3 for energies, which are extrapolated from a Gaussian smearing of 0.2 eV. Each energy had a search for lower electronic states. rev-vdW-DF2's also tested for a magnet, and the other methods have spin only where it found one. Wavenumbers are with the slab held still, so by the reduced mass the stretch of a bond to one of its atoms is too low, by up to about half where that atom is much the lighter. Reactants and products are each at their lowest found, and apart, from runs that aren't among those timed here. Free molecules and solids were relaxed in rev-vdW-DF2 too, in cells and meshes of their own, and each method has one cutoff for them and the slab. Atoms count as bonded within 1.22 times the sum of their covalent radii plus 0.1 Å, and hollows of different stacking aren't told apart.", "search": "The learned potential PET-MAD began 18 scans and 40 guesses with the bonds half made, and refined the lowest, which it also tried at 24 other places. Another learned potential climbed from 32 copies of the lowest tops. DFT tried 4 of the lowest paths, and a lower one may exist. Moves between sites and conformers are taken to be faster than the step. One calculator jumped between all these structures, which is the likely cause of any warning on its trajectory's energy.", "known_errors": ["Against 15 barriers of small molecules on Ru, Rh, Ir and NiAl, derived from measurements (three are those of functionals that match molecular beams, one of them RPBE), the mean absolute error was 0.41 eV (46% of the mean size) in rev-vdW-DF2, 0.50 (55%) in r²SCAN+rVV10, 0.35 (39%) in optB88-vdW and 0.16 (18%) in RPBE. On average rev-vdW-DF2 put the 7 from the gas 0.56 eV (77%) too low, the 5 splittings on the surface 0.29 eV (31%) too low and the 3 recombinations 0.28 eV (22%) too high. In rev-vdW-DF2, 29 differences between them of over 0.2 eV (0.87 on average) were 58% off, and 86% had the right sign. So rev-vdW-DF2 missed our pass mark (0.2 eV and 25%, with differences under 50% off and 85% right in sign). RPBE met it. Trends between faces are barely tested. No measured case had a halogen, a precursor or a large ligand, or was on Mo or a silicide.", "In all 26 whole reactions that were checked against tabulated enthalpies (of metal halides, carbonyls and RuO₄), all four methods put the way from the gaseous precursor to the film too far uphill, by a mean 1.6 to 1.9 eV a molecule (47% to 57% of the mean size). Their spread doesn't show this error, and how it's shared among the steps is unknown.", "A random 162 steps were searched again on PET-MAD alone, about three times as hard and from another seed. In rev-vdW-DF2 its top was over 0.1 eV lower (about 14% of a typical barrier) in 24, and that much higher in 11. Only 10 of the lower ones were converged saddles that lead to the products, and those were at most 0.5 eV lower.", "As a test of the program alone, VASP made r²SCAN+rVV10 single points on the same structures for 1099 steps of smaller fragments without spin. Its barriers differed from our DFT code's by a mean 0.004 eV (0.6% of their mean size), and by at most 0.03."], "outcome": "The top is a saddle that was converged on DFT's forces, with a negative curvature along its mode. DFT relaxations from its two sides gave the structures before and after it. Those could stop at 0.05 eV/Å, so either may be a shelf and no true minimum.", "top_above_the_reactants_eV": {"rev-vdW-DF2": 0.52, "r²SCAN+rVV10": 0.44, "optB88-vdW": 0.56, "RPBE": 0.34, "range": "0.22 eV, 47% of their mean size (0.12 eV without RPBE)"}, "top_above_the_free_molecule_eV": {"rev-vdW-DF2": -1.99, "r²SCAN+rVV10": -2.23, "optB88-vdW": -1.99, "RPBE": -1.59, "range": "0.64 eV, 33% of their mean size (0.24 eV without RPBE)", "signs": "agree"}, "reaction_energy_eV": {"rev-vdW-DF2": 0.1, "r²SCAN+rVV10": 0.03, "optB88-vdW": 0.13, "RPBE": -0.14, "range": "0.27 eV, of values near zero (0.10 eV without RPBE)", "signs": "differ, but only by RPBE's"}, "rates": {"about": "By transition-state theory, at kT/h over the highest in free energy of the top and the two sides, with no tunnelling, diffusion or count of equivalent paths. Where two fragments meet, a constant is per site, and is to be multiplied by both coverages. The adsorbate's atoms vibrate harmonically on a rigid slab, with imaginary modes and those under 50 cm⁻¹ raised to that, which understates the entropy of what is loosely bound.", "°C": [200, 300, 400], "forward": {"rev-vdW-DF2_zero_point_change_to_the_top_eV": -0.04, "rev-vdW-DF2_prefactor_over_the_top_at_300_°C_per_s": "5.3e+12", "log10_rate_constant_per_s": {"rev-vdW-DF2": [7.5, 8.5, 9.1], "r²SCAN+rVV10": [8.4, 9.2, 9.7], "optB88-vdW": [7.1, 8.1, 8.8], "RPBE": [9.5, 10.0, 10.5], "range": [2.4, 1.9, 1.7], "range_without_RPBE": [1.3, 1.1, 0.9]}}, "backward": {"rev-vdW-DF2_zero_point_change_to_the_top_eV": -0.03, "rev-vdW-DF2_prefactor_over_the_top_at_300_°C_per_s": "4.0e+12", "log10_rate_constant_per_s": {"rev-vdW-DF2": [8.4, 9.1, 9.7], "r²SCAN+rVV10": [8.5, 9.3, 9.8], "optB88-vdW": [8.2, 9.0, 9.6], "RPBE": [7.8, 8.6, 9.3], "range": [0.7, 0.7, 0.5], "range_without_RPBE": [0.3, 0.3, 0.2]}}, "from_the_gas": {"about": "Of an ideal gas that is trapped at every collision, and then either leaves or takes this step, on 15 sites a nm².", "collisions_per_site_and_s_at_10_Pa": [6500.0, 5900.0, 5400.0], "log10_chance_per_collision": {"rev-vdW-DF2": [0.0, 0.0, 0.0], "r²SCAN+rVV10": [0.0, 0.0, 0.0], "optB88-vdW": [0.0, 0.0, 0.0], "RPBE": [0.0, 0.0, 0.0], "range": [0.0, 0.0, 0.0], "range_without_RPBE": [0.0, 0.0, 0.0]}}}, "in_rev-vdW-DF2": {"apart": {"AlH2I*": "Al to 2 Al; H to 1 Al; I to 1 Al", "AlHI*": "Al to 4 Al; H to 1 Al", "H*": "H to 1 Al"}, "along_the_path": {"before": {"eV_against_the_top_on_the_structures_mesh": -0.27, "parting_Al1–H3_Å": 1.92, "bonded": "Al to 4 Al; H to 1 Al (×2)"}, "top": {"eV_against_the_top_on_the_structures_mesh": 0.0, "parting_Al1–H3_Å": 2.91, "bonded": "Al to 4 Al; H to 1 Al (×2)"}, "after": {"eV_against_the_top_on_the_structures_mesh": -0.12, "parting_Al1–H3_Å": 3.36, "bonded": "Al to 4 Al; H to 1 Al; H to 2 Al"}}, "at_the_top": {"bonds_to_the_slab_Å": {"Al1–Al(s)": [2.65, 2.66, 2.71, 2.75], "H2–Al(s)": [1.72], "H3–Al(s)": [1.68]}, "own_bonds_Å": {"Al1–H2": 1.8, "Al1–I4": 2.51}, "bader_charge_e": -1.43, "bader_charges_e": {"Al1": 0.85, "H2": -0.86, "H3": -0.72, "I4": -0.7}, "work_function_eV": {"clean": 3.87, "with_it": 4.62}, "largest_move_of_a_slab_atom_Å": 0.35, "wavenumbers_cm-1": "374i 15 27 89 140 196 394 529 573 1065 1366 1469", "structure_Å": "Al1 0.00 0.00 1.92; H2 0.95 1.53 1.83; H3 -1.97 -2.11 1.57; I4 -0.10 -0.37 4.40; Al(s) -1.66 0.86 0.02; Al(s) 1.64 -1.13 0.08; Al(s) 1.08 1.63 0.12; Al(s) -1.06 -1.84 0.18"}}, "notes": ["No barrier was sought between the gas and its adsorbed state."], "run_times": ["a search for a fragment's poses with the learned potential PET-MAD (94 atoms): 162 s on 16 vCPUs (AMD EPYC).", "a search for a step's saddles with the learned potential PET-MAD (94 atoms): 1,488 s on 16 vCPUs (Intel Xeon).", "rev-vdW-DF2 search for a saddle and its ends in our DFT code, with the learned potential PET-MAD choosing the steps, 2 runs (94 atoms): 238 to 2,144 s each on 16 vCPUs (AMD EPYC, Intel Xeon).", "rev-vdW-DF2 relaxation of a slab in our DFT code (90 atoms): 31 s on 16 vCPUs (AMD EPYC).", "rev-vdW-DF2 single point on a slab in our DFT code, with a search for lower electronic states, 3 runs (90 to 94 atoms): 43 to 650 s each on 16 vCPUs (Intel Xeon).", "r²SCAN+rVV10 single point on a slab in our DFT code, with a search for lower electronic states, 2 runs (90 to 94 atoms): 135 to 157 s each on 16 vCPUs (AMD EPYC).", "optB88-vdW single point on a slab in our DFT code, with a search for lower electronic states, 2 runs (90 to 94 atoms): 32 to 197 s each on 16 vCPUs (AMD EPYC, Intel Xeon).", "RPBE single point on a slab in our DFT code, with a search for lower electronic states, 2 runs (90 to 94 atoms): 31 to 42 s each on 16 vCPUs (AMD EPYC).", "searches for saddles and their ends with a learned potential, and not DFT (94 atoms): 14 s on one shared H100.", "rev-vdW-DF2 force constants of an adsorbate by finite differences in our DFT code (94 atoms): 584 s on 16 vCPUs (Intel Xeon)."]}